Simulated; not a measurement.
{"formula": "Fe2MoAl", "space_group": "Fm-3m", "property": "magnetic moments under pressure", "method": {"name": "r²SCAN, from cells of slightly less and more volume with the shape and atoms relaxed, at 0 K", "program": "dft", "known_error": "In our tests of r²SCAN on three strongly magnetic metals, the net moment's fall with pressure was within 12% of the measured one in two of them, but three times too small in YFe₂, and in 29 crystals whose d ln m/d ln V was 1 or more, another meta-GGA found no magnetic order in half, and typically differed by a factor of two in the rest."}, "notes": ["The remaining notes are on the crystal's structure and ground state.", "r²SCAN puts the magnetic metals Cr, Fe and Co too low in energy beside many of their compounds, so one that has been made can seem unstable, most of all where that element is among its competing phases.", "r²SCAN can give a metal moments that are too large, or that the real one lacks, and can choose the wrong order."], "caution": "The crystal's structure or ground state is in some doubt; see the notes after the results.", "values": {"log_moment_slope_with_log_volume": 2.36, "hydrostatic_bulk_modulus_GPa": 151}, "structure": {"cell": {"a": 5.921}, "sites": [["Fe", "8c", 0.25, 0.25, 0.25], ["Mo", "4a", 0, 0, 0], ["Al", "4b", 0.5, 0.5, 0.5]], "relaxed_in": "r²SCAN", "starting_structure": "a calculated one from the Materials Project"}, "ground_state": {"method": "r²SCAN", "program": "dft", "energy_above_hull_meV_per_atom": 99, "magnetic_order": "antiferromagnetic"}, "notes_on_the_results": {"notes": ["With 2% less and more volume (steps of 0.02 in ln V), and the shape and atoms relaxed, in the same magnetic order, the pressure changes by +3.19 and −2.86 GPa, which is a bulk modulus of 151 GPa.", "The integral of the spin density's size, which is 1.28 μB per atom, changes by −4.74% when squeezed and by +4.68% when stretched, so d ln m/d ln V is 2.36.", "The remaining notes are on the crystal's structure and ground state.", "In its magnetic order, a distortion strains the crystal by up to 1.0%, which is averaged out in the structure that is given."]}, "run_times": {"this_property": ["r²SCAN relaxation in a fixed cell, 7 runs (8 atoms, 864 k-points, spin-polarised, 1 step): 11 to 13 s each on 16 vCPUs (AMD EPYC), summing to 82 s."]}}